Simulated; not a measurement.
{"step": "CH2C(O)CHC(CH2)O* + O* → CH2C(O)CHC(CH)O* + OH*", "face": "Rh(100)", "about": "Part of a network of reactions for the thermal atomic layer deposition of Rh on itself. The slab was cut from the crystal at rev-vdW-DF2's lattice (a = 3.811 Å), and is 7.6 Å thick, with its lowest 60% of atoms held. In rev-vdW-DF2 its surface energy is 14% above that of the lowest face that was tried, (111). In rev-vdW-DF2's tests of this slab with Cl, CO and an adatom, a finer k-mesh than the energies' moved an energy of adsorption by up to 0.01 eV (0.6%), a wider cell (where the site was the same) by 0.007 eV (0.4%), and more held layers by 0.02 eV (1.1%), where the percentages are of those energies' mean size.", "method": "Plane-wave PAW DFT in our DFT code. rev-vdW-DF2 made the structures and vibrations, from starts that learned potentials proposed, and r²SCAN+rVV10, optB88-vdW and RPBE are single points on those structures. optB88-vdW is close kin to rev-vdW-DF2, so their agreement shows little, and RPBE has no dispersion, so it binds large fragments too weakly. A star marks what is adsorbed. Each fragment is alone in its cell on a clean face, where a film that grows is crowded and rough. Energies are electronic, with no zero-point energy unless they say so. The slab is Rh80, with its lowest 48 atoms held, in a cell of 1.16 nm² by 22.5 Å, with a dipole correction. Its k-mesh is 2×2 shifted for structures and 3×3 for energies, which are extrapolated from a Gaussian smearing of 0.2 eV. Each energy had a search for lower electronic states. rev-vdW-DF2's also tested for a magnet, and the other methods have spin only where it found one. Wavenumbers are with the slab held still, so by the reduced mass the stretch of a bond to one of its atoms is too low, by up to about half where that atom is much the lighter. Reactants and products are each at their lowest found, and apart, from runs that aren't among those timed here. Atoms count as bonded within 1.22 times the sum of their covalent radii plus 0.1 Å, and hollows of different stacking aren't told apart.", "search": "The learned potential PET-MAD began 18 scans and 40 guesses with the bonds half made, and refined the lowest, which it also tried at 24 other places. Another learned potential climbed from 32 copies of the lowest tops. DFT tried 1 of the lowest paths, and a lower one may exist. Moves between sites and conformers are taken to be faster than the step. One calculator jumped between all these structures, which is the likely cause of any warning on its trajectory's energy.", "known_errors": ["Against 15 barriers of small molecules on Ru, Rh, Ir and NiAl, derived from measurements (three are those of functionals that match molecular beams, one of them RPBE), the mean absolute error was 0.41 eV (46% of the mean size) in rev-vdW-DF2, 0.50 (55%) in r²SCAN+rVV10, 0.35 (39%) in optB88-vdW and 0.16 (18%) in RPBE. On average rev-vdW-DF2 put the 7 from the gas 0.56 eV (77%) too low, the 5 splittings on the surface 0.29 eV (31%) too low and the 3 recombinations 0.28 eV (22%) too high. In rev-vdW-DF2, 29 differences between them of over 0.2 eV (0.87 on average) were 58% off, and 86% had the right sign. So rev-vdW-DF2 missed our pass mark (0.2 eV and 25%, with differences under 50% off and 85% right in sign). RPBE met it. Trends between faces are barely tested. No measured case had a halogen, a precursor or a large ligand, or was on Mo or a silicide.", "A random 162 steps were searched again on PET-MAD alone, about three times as hard and from another seed. In rev-vdW-DF2 its top was over 0.1 eV lower (about 14% of a typical barrier) in 24, and that much higher in 11. Only 10 of the lower ones were converged saddles that lead to the products, and those were at most 0.5 eV lower.", "As a test of the program alone, VASP made r²SCAN+rVV10 single points on the same structures for 1099 steps of smaller fragments without spin. Its barriers differed from our DFT code's by a mean 0.004 eV (0.6% of their mean size), and by at most 0.03."], "outcome": "The top is a saddle that was converged on DFT's forces, with a negative curvature along its mode. DFT relaxations from its two sides gave the structures before and after it. Those could stop at 0.05 eV/Å, so either may be a shelf and no true minimum.", "top_above_the_reactants_eV": {"rev-vdW-DF2": 1.25, "r²SCAN+rVV10": 1.37, "optB88-vdW": 1.29, "RPBE": 1.29, "range": "0.12 eV, 9% of their mean size (0.12 eV without RPBE)"}, "reaction_energy_eV": {"rev-vdW-DF2": 0.21, "r²SCAN+rVV10": 0.26, "optB88-vdW": 0.25, "RPBE": 0.08, "range": "0.18 eV, 90% of their mean size (0.05 eV without RPBE)", "signs": "agree"}, "rates": {"about": "By transition-state theory, at kT/h over the highest in free energy of the top and the two sides, with no tunnelling, diffusion or count of equivalent paths. Where two fragments meet, a constant is per site, and is to be multiplied by both coverages. The adsorbate's atoms vibrate harmonically on a rigid slab, with imaginary modes and those under 50 cm⁻¹ raised to that, which understates the entropy of what is loosely bound.", "°C": [200, 300, 400], "forward": {"rev-vdW-DF2_zero_point_change_to_the_top_eV": -0.15, "rev-vdW-DF2_prefactor_over_the_top_at_300_°C_per_s": "2.5e+12", "log10_rate_constant_per_s": {"rev-vdW-DF2": [0.6, 2.7, 4.2], "r²SCAN+rVV10": [-0.7, 1.6, 3.3], "optB88-vdW": [0.2, 2.3, 3.9], "RPBE": [0.2, 2.4, 3.9], "range": [1.3, 1.1, 0.9], "range_without_RPBE": [1.3, 1.1, 0.9]}}, "backward": {"rev-vdW-DF2_zero_point_change_to_the_top_eV": -0.13, "rev-vdW-DF2_prefactor_over_the_top_at_300_°C_per_s": "2.6e+12", "log10_rate_constant_per_s": {"rev-vdW-DF2": [2.8, 4.5, 5.7], "r²SCAN+rVV10": [2.0, 3.8, 5.1], "optB88-vdW": [2.8, 4.5, 5.7], "RPBE": [0.9, 2.9, 4.4], "range": [1.9, 1.6, 1.3], "range_without_RPBE": [0.8, 0.7, 0.6]}}}, "in_rev-vdW-DF2": {"apart": {"CH2C(O)CHC(CH2)O*": "C to 1 Rh (×3); O to 2 Rh (×2)", "O*": "O to 4 Rh", "CH2C(O)CHC(CH)O*": "C to 2 Rh (×2); O to 1 Rh; C to 1 Rh (×3); O to 2 Rh", "OH*": "O to 2 Rh"}, "along_the_path": {"before": {"eV_against_the_top_on_the_structures_mesh": -1.11, "parting_C1–H2_Å": 1.09, "forming_H2–O13_Å": 2.33, "bonded": "C to 1 Rh (×3); O to 2 Rh (×3)"}, "top": {"eV_against_the_top_on_the_structures_mesh": 0.0, "parting_C1–H2_Å": 1.52, "forming_H2–O13_Å": 1.16, "bonded": "C to 1 Rh (×5); O to 2 Rh (×3)"}, "after": {"eV_against_the_top_on_the_structures_mesh": -0.52, "parting_C1–H2_Å": 2.93, "forming_H2–O13_Å": 0.98, "bonded": "C to 2 Rh; C to 1 Rh (×4); O to 2 Rh (×3)"}}, "at_the_top": {"bonds_to_the_slab_Å": {"C1–Rh(s)": [2.02], "C4–Rh(s)": [2.53], "O5–Rh(s)": [2.1, 2.14], "C6–Rh(s)": [2.13], "C8–Rh(s)": [2.48], "C9–Rh(s)": [2.13], "O12–Rh(s)": [2.14, 2.16], "O13–Rh(s)": [2.01, 2.03]}, "own_bonds_Å": {"C1–C4": 1.43, "C4–O5": 1.34, "C4–C6": 1.46, "C6–C8": 1.46, "C8–C9": 1.45, "C8–O12": 1.34, "H2–O13": 1.16}, "bader_charge_e": -1.54, "bader_charges_e": {"C1": -0.28, "C4": 0.56, "O5": -1.0, "C6": -0.1, "C8": 0.57, "C9": -0.11, "O12": -1.01, "O13": -0.89}, "work_function_eV": {"clean": 5.37, "with_it": 5.02}, "d_band_centre_of_the_bonded_atoms_when_clean_eV": -1.69, "largest_move_of_a_slab_atom_Å": 0.15, "wavenumbers_cm-1": "1198i 141 164 191 266 279 306 312 356 385 390 419 445 479 512 546 576 614 679 698 715 798 849 891 923 970 1004 1123 1165 1212 1245 1249 1260 1366 1410 2990 2992 3054 3076", "structure_Å": "C1 0.00 0.00 2.02; H2 0.69 1.35 1.87; H3 -0.90 0.07 2.66; C4 0.68 -1.26 1.95; O5 1.99 -1.24 1.63; C6 0.02 -2.55 2.14; H7 -0.93 -2.52 2.68; C8 0.61 -3.87 1.97; C9 -0.16 -5.08 2.15; H10 0.41 -5.96 2.48; H11 -1.14 -4.96 2.64; O12 1.91 -4.03 1.68; O13 0.93 2.44 1.55; Rh(s) -0.41 0.00 0.04; Rh(s) 2.40 0.05 0.02; Rh(s) 2.43 -2.67 0.10; Rh(s) -0.44 -2.68 0.06; Rh(s) -0.42 -5.36 0.06; Rh(s) 2.34 -5.40 0.06; Rh(s) -0.43 2.72 0.09; Rh(s) 2.33 2.69 0.10"}}, "run_times": ["a search for a fragment's poses with the learned potential PET-MAD (92 atoms): 1,047 s on 16 vCPUs (AMD EPYC).", "a search for a step's saddles with the learned potential PET-MAD (93 atoms): 1,575 s on 16 vCPUs (AMD EPYC).", "rev-vdW-DF2 search for a saddle and its ends in our DFT code, with the learned potential PET-MAD choosing the steps (93 atoms): 730 s on 16 vCPUs (Intel Xeon).", "rev-vdW-DF2 relaxation of a slab in our DFT code (80 atoms): 67 s on 16 vCPUs (Intel Xeon).", "rev-vdW-DF2 single point on a slab in our DFT code, with a search for lower electronic states, 3 runs (80 to 93 atoms): 26 to 556 s each on 16 vCPUs (AMD EPYC).", "r²SCAN+rVV10 single point on a slab in our DFT code, with a search for lower electronic states, 2 runs (80 to 93 atoms): 186 to 309 s each on 16 vCPUs (AMD EPYC, Intel Xeon).", "optB88-vdW single point on a slab in our DFT code, with a search for lower electronic states, 2 runs (80 to 93 atoms): 51 to 98 s each on 16 vCPUs (AMD EPYC, Intel Xeon).", "RPBE single point on a slab in our DFT code, with a search for lower electronic states, 2 runs (80 to 93 atoms): 41 to 67 s each on 16 vCPUs (AMD EPYC, Intel Xeon).", "searches for saddles and their ends with a learned potential, and not DFT (93 atoms): 19 s on one shared H100.", "rev-vdW-DF2 force constants of an adsorbate by finite differences in our DFT code, 3 runs (93 atoms): 602 to 956 s each on 16 vCPUs (AMD EPYC, Intel Xeon)."]}